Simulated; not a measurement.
{"formula": "RuSb2", "space_group": "Pnnm", "property": "relaxed structure and ground state", "method": {"name": "RPBE", "program": "dft", "in_general": "The crystal is relaxed with density functional theory in a plane-wave PAW code, using RPBE, a GGA functional, with spin. DFT starts from a learned potential's guess (PET-MAD or PET-OMat) where that lies near the starting structure, and from the starting structure too where the guess goes far. A few collinear magnetic orders are tried wherever a moment survives, and the relaxation keeps the starting symmetry unless such an order lowers it. All this is at 0 K, for perfectly ordered crystals, without zero-point energy, spin–orbit coupling, a Hubbard U or long-range dispersion forces."}, "structure": {"cell": {"a": 6.057, "b": 6.789, "c": 3.249}, "sites": [["Ru", "2a", 0, 0, 0], ["Sb", "4g", 0.1824, 0.3578, 0]], "relaxed_in": "RPBE", "starting_structure": "a measured one from the Crystallography Open Database", "before_relaxation": {"space_group": "Pnnm", "cell": {"a": 5.951, "b": 6.674, "c": 3.179}, "sites": [["Ru", "2a", 0, 0, 0], ["Sb", "4g", 0.1812, 0.359, 0]]}}, "values": {"volume_Å3_per_atom": 22.26, "density_g_per_cm3": 8.57, "formation_energy_eV_per_atom": -0.208, "band_gap_eV": 0.0, "magnetic_order": "none"}, "measured": ["Measured at an unlisted temperature: a = 5.951 Å, b = 6.674 Å and c = 3.179 Å (Acta Chemica Scandinavica A 31, 253, 1977; COD 9009915). The relaxed volume is 5.8% larger. In the measured cell, the relaxed fractional coordinates put every atom within 0.02 Å of its measured place."], "notes_on_the_results": {"notes": ["Relaxed RuSb₂: space group Pnnm, 6 atoms in the primitive cell, 22.26 Å³ per atom, 8.57 g/cm³", "Neighbours: Ru has 6 Sb (2 at 2.67 and 4 at 2.70 Å) and 2 Ru at 3.25 Å. Sb has 3 Ru (1 at 2.67 and 2 at 2.70 Å) and 1 Sb at 2.93 Å.", "Formation energy: −0.208 eV per atom, from hcp Ru (space group P6_3/mmc) and rhombohedral Sb (space group R-3m).", "Magnetism: no moments. No lower state came from starting with parallel spins.", "Band gap (RPBE): none, or under 0.05 eV, as the valence and conduction bands touch or nearly do. They are at most 0.04 eV apart, and the search goes no further. The density of states at the Fermi level, averaged over about 0.1 eV, is 0.03 per eV per atom."]}, "run_times": {"this_calculation": ["RPBE single point, 6 runs (6 atoms): from 5 s (72 k-points, spin-polarised) to 12 s (270 k-points, spin-polarised, light settings) on 4 vCPUs (AMD EPYC), summing to 40 s.", "RPBE relaxation (6 atoms, 160 k-points, 7 steps): 19 s on 4 vCPUs (AMD EPYC).", "RPBE single point with band energies, 3 runs (6 atoms, 168 k-points): from 3 s (bands at 11 k-points) to 16 s (bands at 178 k-points) on 4 vCPUs, summing to 22 s.", "RPBE single point with band energies (6 atoms, 168 k-points, bands at 896 k-points): 25 s on 16 vCPUs (Intel Xeon).", "Together these used 12 vCPU-minutes."]}}